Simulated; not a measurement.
{"formula": "Na2GaAlTe4", "space_group": "I-4", "property": "orbital make-up of the electronic states", "method": {"name": "r²SCAN+rVV10, with Löwdin's projections of the states", "program": "our DFT code", "known_error": "In our tests on 61 crystals, our DFT code and VASP agreed within 0.05 eV on a centre and 1 point on a share nine times in ten, but another choice of orbitals often changes a share by 10 to 60% of itself, and typically moves a centre by 0.1 eV, or by 0.3 for an early metal's d and 0.7 for a metal's p."}, "notes": ["Our DFT code projects the states on free atoms' orbitals, made orthogonal by Löwdin's method, and our own script averages over energy, so counts and shares are approximate.", "A shell's centre is the mean energy of the middle 80% of its filled states, over all its element's atoms, and its marks are the means around their 10% and 90% points. Its count includes its share of the bonds, so a formally empty shell has one too.", "Energies are from the valence-band top, and states are counted down to −17 eV. A shell may have gaps between its marks, so its centre is a mean and needn't be a level. Weight in a distant band can pull a mark far out, and the centre too.", "The shares of the highest filled and the lowest empty state are means over any states that are degenerate with them. Those within 0.3 eV can differ, since a flatter band nearby can outweigh that state.", "The rest of the states lies in shells that aren't named, such as most elements' outer s, or in no orbital, as between the atoms. Most metals' empty p shells aren't projected on, so their neighbours' counts and shares take in part of that weight.", "These states are calculated without spin–orbit coupling, which would split Te 5p.", "The remaining notes are on the crystal's structure and ground state.", "The gap in r²SCAN+rVV10 is typically 20 to 30% too narrow, by our tests.", "With spin–orbit coupling a gap in r²SCAN+rVV10 is usually too narrow, so it needn't be nearer the real one than the gap without."], "values": {"filled_shells": {"Ga 4s": {"electrons_per_atom": 1.1, "centre_eV": -6.8, "lower_mark_eV": -11.3, "upper_mark_eV": -4.2}, "Ga 4p": {"electrons_per_atom": 1.9, "centre_eV": null, "lower_mark_eV": null, "upper_mark_eV": -1.3}, "Al 3p": {"electrons_per_atom": 1.9, "centre_eV": null, "lower_mark_eV": null, "upper_mark_eV": -1.4}, "Te 5s": {"electrons_per_atom": 1.7, "centre_eV": -10.51, "lower_mark_eV": -11.3, "upper_mark_eV": -7.4}, "Te 5p": {"electrons_per_atom": 4.6, "centre_eV": -1.72, "lower_mark_eV": -4.2, "upper_mark_eV": -0.6}}, "shares_within_0.3_eV_of_the_valence_band_top_percent": {"Te 5p": 96, "Ga 4p": 1, "Al 3p": 1, "Te 5s": 1, "the rest": 2}, "shares_within_0.3_eV_of_the_conduction_band_bottom_percent": {"Te 5p": 44, "Ga 4s": 33, "Al 3p": 5, "Te 5s": 3, "Ga 4p": 1, "the rest": 13}, "shares_of_the_highest_filled_state_percent": {"Te 5p": 98, "the rest": 2}, "shares_of_the_lowest_empty_state_percent": {"Te 5p": 46, "Ga 4s": 36, "Al 3p": 3, "Te 5s": 1, "the rest": 14}}, "structure": {"cell": {"a": 7.18, "c": 10.204}, "sites": [["Na", "2a", 0, 0, 0], ["Na", "2c", 0, 0.5, 0.25], ["Ga", "2b", 0, 0, 0.5], ["Al", "2d", 0, 0.5, 0.75], ["Te", "8g", 0.196, 0.2487, 0.627]], "relaxed_in": "r²SCAN+rVV10", "starting_structure": "a calculated one from the Alexandria database"}, "ground_state": {"method": "r²SCAN+rVV10", "program": "our DFT code", "energy_above_hull_meV_per_atom": 15, "magnetic_order": "none"}, "notes_on_the_results": {"notes": ["Part of Ga 4p lies far down, among the s bands, which pull its lower mark down to −10.5 eV, and can pull its centre too, which comes out at −4.34 eV, so neither is given as a value.", "Part of Al 3p lies far down, among the s bands, which pull its lower mark down to −10.6 eV, and can pull its centre too, which comes out at −4.48 eV, so neither is given as a value."]}, "run_times": {"this_property": ["Our DFT code, r²SCAN+rVV10 single point with density of states (8 atoms, 5×5×5 k-mesh, 11×11×11 k-mesh for the density of states): 36 s on 16 vCPUs (Intel Xeon)."]}}